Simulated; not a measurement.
{"formula": "Ca2LaAu2", "space_group": "P4/mbm", "property": "plasma frequency and Fermi velocity", "method": {"name": "r²SCAN", "program": "The DFT code and BoltzTraP2 26.3.1", "known_error": "In our tests on 28 metals, its plasma frequencies missed the measured ones by 13% in the median and were mostly too high, most of all in the magnets Fe and FeSn, at 1.7 and 2.6 times the measured."}, "notes": ["BoltzTraP2 interpolated the bands from 512 irreducible k-points. The sums over the Fermi surface are at 300 K, without spin–orbit coupling. The plasma frequency is Drude's, unscreened. All electrons are taken to have one mean free path λ, which isn't calculated. Correlations that make electrons heavier are left out."], "values": {"plasma_frequency_eV": 2.81, "rms_fermi_velocity_1e5_m_per_s": 3.45, "resistivity_times_mean_free_path_1e-16_ohm_m2": 23.9, "lowest_plasma_frequency_eV": 2.53, "highest_plasma_frequency_eV": 3.3, "resistivity_times_mean_free_path_along_best_axis_1e-16_ohm_m2": 18.4, "resistivity_times_mean_free_path_along_worst_axis_1e-16_ohm_m2": 28.0}, "structure": {"cell": {"a": 7.916, "c": 4.464}, "sites": [["Ca", "4g", 0.1612, 0.6612, 0], ["La", "2b", 0, 0, 0.5], ["Au", "4h", 0.3691, 0.8691, 0.5]], "relaxed_in": "r²SCAN", "starting_structure": "a calculated one from the Alexandria database"}, "ground_state": {"method": "r²SCAN", "program": "dft", "energy_above_hull_meV_per_atom": 50, "magnetic_order": "none"}, "notes_on_the_results": {"notes": ["The plasma frequency is 2.53 eV in the ab plane and 3.30 along c, with a root mean square of 2.81. On their own k-mesh, these sums have 0.71 states per eV and atom at the Fermi level.", "The resistivity times λ is 28.0 × 10⁻¹⁶ Ω m² in the ab plane and 18.4 along c, with a harmonic mean of 23.9."]}, "run_times": {"this_property": ["r²SCAN single point with band energies (10 atoms, 160 k-points, bands at 40 k-points): 27 s on 4 vCPUs (AMD EPYC).", "r²SCAN single point with band energies, 6 runs (10 atoms, 160 k-points): from 13 s (bands at 90 k-points) to 23 s (bands at 320 k-points) on 16 vCPUs (AMD EPYC), summing to 1.9 min.", "BoltzTraP2, band interpolation and Boltzmann transport, 4 runs (10 atoms, 7 bands): from 3 s (40 irreducible k-points) to 5 s (512 irreducible k-points) on 4 vCPUs (AMD EPYC), summing to 15 s.", "Together these used 32 vCPU-minutes."]}}